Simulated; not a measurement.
{"formula": "P2S7", "space_group": "P2_1/c", "property": "Seebeck coefficient against doping and temperature", "of": {"carriers": "holes"}, "method": {"name": "Boltzmann equation at a constant relaxation time, on HSE06's bands with spin–orbit coupling, as our own script fitted them to its levels and r²SCAN's", "program": "The DFT code and BoltzTraP2 26.3.1", "known_error": "In our only tests with gaps over 1 eV in r²SCAN, on three oxides and TiCoSb, whose gaps reach 2.2 eV, it fell short of all 14 measured coefficients, typically by a third. Our checks add no k-points between the lines that a note describes, so a value can occasionally be off by several times what they show, above all where many bands cross near an edge, as in a supercell."}, "notes": ["Each mass is that of one parabolic band with as many holes and the same conductivity or Seebeck coefficient.", "The values without an axis are for grains of all orientations side by side. In so low a symmetry the axes are the conductivity's principal ones, which are found anew at each doping and temperature.", "While one sign of carrier conducts, the coefficient depends on how the relaxation time changes with energy, and not on its length. The second set of values has scattering in proportion to the density of states, which in doped crystals missed measurements by more, nearly always falling short, and sometimes had the wrong sign.", "The highest power factor is sought among the dopings of 10¹⁷ to 10²¹ per cm³ that give the coefficient the carriers' own sign, and leave the Fermi level within 0.5 eV of the gap.", "Doping only moves the Fermi level in the static crystal's bands, which is crude at 10²¹ per cm³. Phonon drag and polarons are left out, and whether the crystal can be so doped or so heated isn't calculated.", "The remaining notes are on the crystal's structure and ground state.", "The gap in r²SCAN+rVV10 is typically 20 to 30% too narrow, by our tests."], "structure": {"cell": {"a": 6.506, "b": 10.755, "c": 12.64, "beta": 93.64}, "sites": [["P", "4e", 0.02, 0.1824, 0.1005], ["P", "4e", 0.3432, 0.7059, 0.8197], ["S", "4e", 0.0325, 0.6461, 0.8224], ["S", "4e", 0.0766, 0.2204, 0.9414], ["S", "4e", 0.1533, 0.6571, 0.1058], ["S", "4e", 0.2336, 0.0708, 0.1548], ["S", "4e", 0.2875, 0.6205, 0.3942], ["S", "4e", 0.404, 0.7404, 0.6605], ["S", "4e", 0.4476, 0.0969, 0.6187]], "relaxed_in": "r²SCAN+rVV10", "starting_structure": "a calculated one from the Materials Project"}, "values": {"net_doping_per_cm3": [1e+18, 1e+19, 1e+20, 1e+21], "seebeck_coefficient_microvolt_per_K": {"300 K": [606, 408, 214, 37], "600 K": [674, 476, 278, 93], "900 K": [722, 524, 326, 138]}, "seebeck_coefficient_with_scattering_by_density_of_states_microvolt_per_K": {"300 K": [563, 366, 176, 7], "600 K": [635, 437, 240, 46], "900 K": [679, 481, 282, 86]}, "seebeck_coefficient_by_axis_microvolt_per_K": {"best conducting": {"300 K": [614, 416, 221, 39], "600 K": [677, 479, 281, 90], "900 K": [721, 523, 325, 134]}, "second": {"300 K": [578, 380, 183, 25], "600 K": [669, 471, 274, null], "900 K": [null, null, null, null]}, "third": {"300 K": [598, 400, 207, 43], "600 K": [661, 463, 267, 110], "900 K": [726, 528, 332, 156]}}, "conductivity_over_relaxation_time_1e18_per_ohm_m_s": {"300 K": [0.017, 0.17, 1.6, 11], "600 K": [0.012, 0.12, 1.2, 8.0], "900 K": [0.0081, 0.081, 0.78, 6.0]}, "conductivity_over_relaxation_time_by_axis_1e18_per_ohm_m_s": {"best conducting": {"300 K": [0.036, 0.36, 3.6, 25], "600 K": [0.027, 0.27, 2.6, 18], "900 K": [0.018, 0.18, 1.8, 13]}, "second": {"300 K": [0.0077, 0.077, 0.7, 3.8], "600 K": [0.0047, 0.047, 0.45, null], "900 K": [null, null, null, null]}, "third": {"300 K": [0.0071, 0.071, 0.67, 2.9], "600 K": [0.0045, 0.045, 0.42, 2.7], "900 K": [0.003, 0.03, 0.29, 2.2]}}, "fermi_level_below_the_valence_band_top_eV": {"300 K": [-0.12, -0.06, 0.0, 0.12], "600 K": [-0.3, -0.18, -0.06, 0.09], "900 K": [-0.51, -0.33, -0.15, 0.05]}, "conductivity_mass_in_electron_masses": {"300 K": [1.6, 1.7, 1.7, 2.7], "600 K": [2.4, 2.4, 2.4, 3.5], "900 K": [3.5, 3.5, 3.6, 4.7]}, "seebeck_mass_in_electron_masses": {"300 K": [2.4, 2.4, 2.3, 1.3], "600 K": [2.0, 2.0, 2.0, 1.6], "900 K": [2.0, 2.0, 1.9, 1.8]}, "highest_power_factor_over_relaxation_time_1e10_W_per_m_K2_s": {"300 K": 7.9, "600 K": 11, "900 K": 13}, "doping_at_that_power_factor_per_cm3": {"300 K": 2e+20, "600 K": 3e+20, "900 K": 5e+20}, "seebeck_coefficient_at_that_power_factor_microvolt_per_K": {"300 K": 173, "600 K": 188, "900 K": 188}, "gap_of_these_bands_eV": 2.96}, "ground_state": {"method": "r²SCAN+rVV10", "program": "dft", "energy_above_hull_meV_per_atom": 0, "magnetic_order": "none"}, "notes_on_the_results": {"notes": ["The bands are r²SCAN's, corrected by a fit to HSE06's own levels at 33 k-points. Near the edges the fit misses a point that is left out of it by about 3 meV, on average.", "The bands have a gap of 2.96 eV, against a gap of 2.27 eV in r²SCAN with spin–orbit coupling.", "The sums count the calculated bands' states within 1.2 eV of the band edges, with BoltzTraP2's limit on the Fermi function's argument (fd._FD_XMAX) set to 60. For the second set, our script finds the mean squared velocity at each energy in bins of 0.005 meV, on up to eight randomly shifted k-meshes.", "BoltzTraP2 interpolated the bands from 169 k-points that symmetry leaves distinct, and misses further points near the edges by about 2 meV. The crystal's lattice planes lie up to 12.6 Å apart, so each k-point near a band edge was put on a line of 12 across the zone, at right angles to those planes. As a check, the sums were repeated with lines of half as many, and with a Fourier series that is smoother from one line to the next, each time with other random shifts. That changes the given tables of Seebeck coefficients and conductivities by 5% or less, with a coefficient's size taken as at least 86 μV/K and at most 500. Any that it changes by over 5%, or doesn't give, is null, as is an axis's coefficient wherever its conductivity is. So is any mass or power factor that rests on one, or itself changes by over 10%, or whose best doping isn't settled."]}, "run_times": {"this_property": ["r²SCAN single point (36 atoms, 12 k-points): 14 s on 4 vCPUs (AMD EPYC).", "r²SCAN single point (36 atoms, 54 k-points): 11 s on 16 vCPUs (AMD EPYC).", "r²SCAN single point with band energies, 3 runs (36 atoms, 12 k-points): from 10 s (bands at 9 k-points) to 25 s (bands at 61 k-points) on 16 vCPUs (AMD EPYC), summing to 51 s.", "r²SCAN+SOC single point with band energies, 4 runs (36 atoms, 12 k-points): from 20 s (bands at 5 k-points) to 1.7 min (bands at 61 k-points) on 16 vCPUs (AMD EPYC), summing to 3.0 min.", "Gaussian-process model of a hybrid's correction to the bands, 3 runs: 1 to 2 s each on 4 vCPUs (Intel Xeon), summing to 5 s.", "HSE06+SOC single point with band energies, 3 runs (36 atoms, 4 k-points, light settings): from 2.6 min to 3.3 min (both of those: bands at 9 k-points) on 32 vCPUs (AMD EPYC), summing to 9.2 min.", "r²SCAN+SOC single point with band energies, 2 runs (36 atoms, 12 k-points): 3.1 min (bands at 56 k-points) and 3.7 min (bands at 57 k-points) on 16 vCPUs (Intel Xeon).", "BoltzTraP2, band interpolation and Boltzmann transport, 3 runs (36 atoms, 30 bands): from 13 s to 14 s (both of those: 169 irreducible k-points) on 4 vCPUs (AMD EPYC), summing to 41 s.", "Together these used 7.8 vCPU-hours."]}}